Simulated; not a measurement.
{"formula": "CdZnO2", "space_group": "P-4m2", "property": "Bader charges", "method": {"name": "r²SCAN, with Bader's analysis of the density", "program": "our DFT code", "known_error": "In our tests on over 100 crystals, our DFT code's and VASP's mean charges of an element differed by 0.01 e in the median, and by about 0.3 e at most, in perchlorates, where our DFT code's match a calculation with all the electrons."}, "notes": ["A Bader charge is not an oxidation state: in a salt it's usually smaller, and in an alloy it also counts how the atoms share the space.", "Our own script averages the atoms' charges, and gives any maximum of the density on a bond between two like atoms of a non-metal or metalloid to those atoms.", "The remaining notes are on the crystal's structure and ground state.", "The gap of an oxide of Zn, Cd, In or tetravalent Sn in r²SCAN is often half the real one."], "caution": "The crystal's structure or ground state is in some doubt; see the notes after the results.", "values": {"mean_charges_e": {"Cd": 1.19, "Zn": 1.28, "O": -1.23}, "mean_basin_volumes_Å3": {"Cd": 16.8, "Zn": 11.0, "O": 13.8}}, "structure": {"cell": {"a": 3.363, "c": 4.9}, "sites": [["Cd", "1a", 0, 0, 0], ["Zn", "1c", 0.5, 0.5, 0.5], ["O", "2g", 0, 0.5, 0.2851]], "relaxed_in": "r²SCAN", "starting_structure": "a calculated one from the Alexandria database"}, "ground_state": {"method": "r²SCAN", "program": "our DFT code", "energy_above_hull_meV_per_atom": 74, "magnetic_order": "none"}, "notes_on_the_results": {"notes": ["The remaining notes are on the crystal's structure and ground state.", "Another structure of this formula, one from Alexandria in space group Pna2_1, lies 33 meV per atom below the crystal."]}, "run_times": {"this_property": ["Our DFT code, r²SCAN single point with Bader charges (4 atoms, 640 k-points): 5 s on 4 vCPUs (AMD EPYC)."]}}